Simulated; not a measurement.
{"formula": "Hf3Cr2Ga6", "space_group": "Pmmn", "property": "Bader charges", "method": {"name": "r²SCAN, with Bader's analysis of the density", "program": "our DFT code", "known_error": "In our tests on over 100 crystals, our DFT code's and VASP's mean charges of an element differed by 0.01 e in the median, and by about 0.3 e at most, in perchlorates, where our DFT code's match a calculation with all the electrons."}, "notes": ["Sites are numbered by element in the order of the structure's list, and are given only where an element's atoms differ by 0.05 e or more.", "A Bader charge is not an oxidation state: in a salt it's usually smaller, and in an alloy it also counts how the atoms share the space.", "Our own script averages the atoms' charges, and gives any maximum of the density on a bond between two like atoms of a non-metal or metalloid to those atoms.", "Electrons between the atoms, as in an electride, count as an atom's unless the density has a maximum there.", "The values leave out spin–orbit coupling.", "The remaining notes are on the crystal's structure and ground state.", "r²SCAN can give a metal moments that are too large, or that the real one lacks, and can choose the wrong order."], "values": {"mean_charges_e": {"Hf": 1.35, "Cr": 0.32, "Ga": -0.78}, "charges_of_unlike_sites_e": {"Ga1": -0.53, "Ga2": -0.89, "Ga3": -0.81, "Ga4": -0.82}, "mean_basin_volumes_Å3": {"Hf": 15.2, "Cr": 13.4, "Ga": 18.5}}, "structure": {"origin_choice": 2, "cell": {"a": 5.373, "b": 8.762, "c": 7.786}, "sites": [["Hf", "2a", 0.25, 0.25, 0.2341], ["Hf", "4e", 0.25, 0.5319, 0.6417], ["Cr", "4c", 0, 0, 0], ["Ga", "2a", 0.25, 0.25, 0.8726], ["Ga", "2b", 0.25, 0.75, 0.9167], ["Ga", "4e", 0.25, 0.558, 0.2728], ["Ga", "4f", 0.0092, 0.25, 0.551]], "relaxed_in": "r²SCAN", "starting_structure": "a calculated one from the Materials Project"}, "ground_state": {"method": "r²SCAN", "program": "our DFT code", "energy_above_hull_meV_per_atom": 0, "magnetic_order": "antiferromagnetic"}, "run_times": {"this_property": ["Our DFT code, r²SCAN single point with Bader charges (22 atoms, 240 k-points, spin-polarised): 2.6 min on 16 vCPUs (AMD EPYC)."]}}